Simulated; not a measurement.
{"formula": "AgMg2AlSe4", "space_group": "I-42m", "property": "point defect", "of": {"defect": "Sr on Ag's site"}, "method": {"name": "r²SCAN+rVV10 supercell at one k-point, searched from several starting structures in PBEsol, corrected for its size, and set against HSE06's band edges", "program": "VASP 6.6.1, with our DFT code for the band edges and the permittivity, and pydefect 0.10.1 for the correction", "known_error": "Twenty donors' levels were 0.15 eV from measured ones on average, but the seven deeper than 0.1 eV were 0.4 off and the worst 1.4; formation energies were 0.5 eV off for Schottky and Frenkel pairs, nearly all in halides, and a like calculation of neutral oxygen vacancies was 0.8 eV off."}, "notes": ["Charges from +1 to −1 were calculated, in a supercell of 48 atoms whose images lie 11.0 Å apart. There, at one mean-value k-point, away from Γ, VASP relaxed eleven defect structures with PBEsol, and then, with r²SCAN+rVV10, the best at each charge that the defect held. A relaxation stops, often at its first step in the second functional, once it is predicted to gain under 4 meV more in the first or 8 meV in the second, and that gain is counted. One that runs out of steps may have up to 50 meV left. The size correction (after Kumagai and Oba) uses a static permittivity of 7.2 to 7.4 by axis.", "The remaining notes are on the crystal's structure and ground state.", "r²SCAN+rVV10 puts Cu's and Ag's filled d levels too high, so such a compound's gap is typically 0.6 to 1.1 eV too narrow, and can close."], "caution": "Some of these results are doubtful; see the notes after them.", "values": {"host_band_gap_eV": 2.91, "stable_charges": [1, 0], "transition_levels": [{"charges": "+1/0", "above_valence_band_eV": 2.86, "below_conduction_band_eV": 0.05, "kind": "shallow donor"}], "formation_energy_with_fermi_level_at_valence_band_top_eV": {"+1": 0.2, "0": 3.06, "-1": 6.51}, "formation_energy_with_fermi_level_in_mid_gap_eV": 1.65, "growth_for_these_energies": {"favours_the_defect": "most", "chemical_potentials_from_elements_at_0_K_eV": {"Sr": -4.58, "Ag": 0.0}, "in_equilibrium_with": ["the phases into which the crystal would decompose, in its place", "elemental Ag", "solid AgAlSe₂ from the Materials Project", "solid SrAl₂Se₄ from the Materials Project"]}}, "structure": {"cell": {"a": 5.972, "c": 11.287}, "sites": [["Ag", "2a", 0, 0, 0], ["Mg", "4d", 0, 0.5, 0.25], ["Al", "2b", 0, 0, 0.5], ["Se", "8i", 0.2305, 0.2305, 0.3775]], "relaxed_in": "r²SCAN+rVV10", "starting_structure": "a calculated one from the Alexandria database"}, "ground_state": {"method": "r²SCAN+rVV10", "program": "our DFT code", "energy_above_hull_meV_per_atom": 10, "magnetic_order": "none"}, "notes_on_the_results": {"notes": ["Aligned by the mean electrostatic potential, HSE06's valence-band top lies 0.43 eV below r²SCAN+rVV10's, and its conduction-band bottom 0.12 eV above r²SCAN+rVV10's, whose gap is 2.35 eV with the supercell's settings. Unless it is said below, a deep level stays put while those edges move, so its depth changes by that edge's shift.", "The level (+1/0) is shallow: no deeper state of its electron was found by a search that began in PBEsol, and a hydrogen-like model with a calculated band mass of 0.2 free-electron masses binds it by roughly 0.05 eV. No negative state was found to be stable in the gap (though the crossing (+1/−1) lies only 0.25 eV inside the conduction band).", "At a charge of +1, it has 4 Se at 2.91 Å, where Ag had 4 Se at 2.66 Å.", "At a charge of −1 it or the atoms near it can rearrange, but the best such structure that was found misses being stable by 0.55 eV where it comes nearest: it has 4 Se at 2.93 to 2.99 Å and 1 Al at 3.18 Å, where Ag had 4 Se at 2.66 Å, and lies 0.3 Å off the site, and one Al atom has moved 1.3 Å towards the defect's site.", "These energies put the crystal 10 meV per atom above its competing phases of other formulas, which is within the functional's error, so it is taken as level with them, which narrows the chemical potentials' range or fixes them.", "At a charge of −1 the extra electrons spread widely from each of the search's usual starting structures that settled in PBEsol, whose conduction band lies too low. So four distorted starting structures were relaxed again at a k-point where that band lies 0.64 eV higher. The lowest structure that kept those electrons localised was relaxed in r²SCAN+rVV10 at the usual k-point, and kept them there too.", "Only the nearest neighbours are listed, so longer bonds may be left out. HSE06 often makes so wide a gap too narrow, by a few tenths of an eV or, in the widest, by over 2 eV, so levels may lie further from one edge or both than is given, and one just inside the true gap may be missed. The edges' error also passes into the formation energies of charged states, and of those with a shallow or localised carrier."]}, "run_times": {"this_property": ["Our DFT code, r²SCAN single point, 2 runs (8 atoms): 6 s (75 k-points) and 15 s (200 k-points) on 4 vCPUs (Intel Xeon).", "Our DFT code, r²SCAN single point with band energies, 3 runs (8 atoms): from 6 s (75 k-points, bands at 10 k-points) to 13 s (75 k-points, bands at 50 k-points) on 4 vCPUs (Intel Xeon), summing to 28 s.", "Our DFT code, HSE06 single point with band energies (8 atoms, 75 k-points, bands at 1 k-point): 47 s on 16 vCPUs (AMD EPYC).", "Our DFT code, r²SCAN DFPT Γ-point phonons, permittivity and Born charges with their ground state (8 atoms, 75 k-points, further k-points of its own for the field's response): 67 s on 4 vCPUs (Intel Xeon 6975P-C).", "pydefect, finite-size charge corrections, 11 runs: 2 to 4 s each on 4 vCPUs, summing to 31 s.", "Its runs, timed or not, include those on the perfect crystal, and any on an element, but not those behind its hull of competing phases."]}}